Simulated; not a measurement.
{"formula": "SrPdAl4", "space_group": "Pmma", "property": "electric field gradients and quadrupole couplings", "method": {"name": "r²SCAN", "program": "our DFT code", "known_error": "In our tests on 74 crystals, 83 quadrupole couplings of various elements lay typically 10% from the measured ones, and within 25% four times in five, though small ones can be far off."}, "notes": ["The gradients are for atoms at rest. Vzz is the tensor's principal value of largest size. A coupling is the size of eQVzz/h, for the isotope's tabulated quadrupole moment Q (Stone, IAEA, INDC(NDS)-0833, 2021). A site's number counts its element's sites in the structure's order.", "The gradient at Pd is what is left of large parts that cancel. In our repeats of gradients over 0.3 × 10²¹ V/m² that passed our other checks, our DFT code's and VASP's sizes differed by over a quarter at 3 of 36 sites of Pd and 12 of 55 of Pt."], "caution": "Some of these results are doubtful; see the notes after them.", "values": {"sites": {"Sr": {"Vzz_1e21_V_per_m2": 3.39, "asymmetry": 0.92, "isotope": "87Sr", "quadrupole_coupling_size_MHz": 25.0, "highest_NQR_line_MHz": 3.86}, "Pd": {"Vzz_1e21_V_per_m2": -3.86, "asymmetry": 0.51, "isotope": "105Pd", "quadrupole_coupling_size_MHz": 61.6, "highest_NQR_line_MHz": 17.7}, "Al1": {"Vzz_1e21_V_per_m2": -4.1, "asymmetry": 0.27, "Vzz_axis": "towards a neighbouring Pd", "isotope": "27Al", "quadrupole_coupling_size_MHz": 14.5, "highest_NQR_line_MHz": 4.3}, "Al2": {"Vzz_1e21_V_per_m2": -0.36, "asymmetry": 0.8, "Vzz_axis": "along c", "isotope": "27Al", "quadrupole_coupling_size_MHz": 1.27, "highest_NQR_line_MHz": 0.347}, "Al3": {"Vzz_1e21_V_per_m2": 1.5, "asymmetry": 0.67, "Vzz_axis": "at 82° to its shortest bond (to Pd)", "isotope": "27Al", "quadrupole_coupling_size_MHz": 5.33, "highest_NQR_line_MHz": 1.49}}}, "structure": {"cell": {"a": 7.842, "b": 4.15, "c": 7.429}, "sites": [["Sr", "2e", 0.25, 0, 0.3987], ["Pd", "2e", 0.25, 0, 0.8181], ["Al", "2a", 0, 0, 0], ["Al", "2f", 0.25, 0.5, 0.0572], ["Al", "4j", 0.0622, 0.5, 0.7271]], "relaxed_in": "r²SCAN", "starting_structure": "a calculated one from the Alexandria database"}, "ground_state": {"method": "r²SCAN", "program": "our DFT code", "energy_above_hull_meV_per_atom": 45, "magnetic_order": "none"}, "notes_on_the_results": {"notes": ["At Al2, a coarser mesh of k-points changes the gradient by 6%.", "By Löwdin's projections, Al1's p orbital along the axis of Vzz holds 0.82 electrons, and the two across it 0.65 each on average; Al2's p orbital along the axis of Vzz holds 0.76 electrons, and the two across it 0.73 each on average; Al3's p orbital along the axis of Vzz holds 0.68 electrons, and the two across it 0.75 each on average. These counts move charge from anions to cations, so they compare only between sites with like neighbours, and to about 0.03 electron. In our tests an imbalance of under 0.2 electron followed the gradient poorly.", "At Sr and Pd, a coarser mesh of k-points may change the gradient by up to a quarter, or by 0.04 × 10²¹ V/m² where it is small.", "Where the asymmetry is near 1, Vzz's sign and axis say little."]}, "run_times": {"this_property": ["Our DFT code, r²SCAN single point with electric field gradients (12 atoms, 792 k-points): 12 s on 16 vCPUs (Intel Xeon).", "Our DFT code, r²SCAN single point with electric field gradients (12 atoms, 360 k-points): 15 s on 4 vCPUs (AMD EPYC).", "Our DFT code, r²SCAN single point (12 atoms, 360 k-points): 25 s on 4 vCPUs (AMD EPYC).", "Together these used 5.9 vCPU-minutes."]}}